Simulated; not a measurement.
{"formula": "LaPd6Si4", "space_group": "P-6m2", "property": "phonon-limited electrical resistivity", "method": {"name": "Harmonic phonons and their coupling to the electrons by linear response in r²SCAN, without spin–orbit coupling, and then the Boltzmann equation, whose result our own script scales to the converged plasma energy", "program": "dft", "known_error": "In our tests it gave 0.35 to 1.6 times the measured resistivities of 37 compounds, and typically 0.85 times."}, "notes": ["The mesh of phonons stands for a supercell 12 Å wide. The electrons' smearing of 0.4 eV, with which the phonons were calculated, can hide a weak charge-density wave. For the sums over the Fermi surface, the phonons and their coupling were interpolated onto a much denser mesh.", "The resistivity that is given without an axis is the inverse of the conductivity's mean over directions, the mean free path is a mean too, and the plasma energy a root mean square.", "In our tests on 20 superconductors, λ in r²SCAN was typically 1.5 times the value inferred from experiment."], "caution": "Some of these results are doubtful; see the notes after them.", "structure": {"cell": {"a": 7.074, "c": 4}, "sites": [["La", "1a", 0, 0, 0], ["Pd", "3j", 0.5335, 0.4665, 0], ["Pd", "3k", 0.2001, 0.7999, 0.5], ["Si", "1c", "1/3", "2/3", 0], ["Si", "3k", 0.7993, 0.2007, 0.5]], "relaxed_in": "r²SCAN", "starting_structure": "a calculated one from the Alexandria database"}, "values": {"resistivity_300K_microohm_cm": 31, "resistivity_by_axis_300K_microohm_cm": {"a": 41, "c": 22}, "resistivity_rise_300K_percent_per_K": 0.37, "resistivity_77K_microohm_cm": 4.9, "resistivity_of_8nm_wire_along_best_of_three_axes_300K_microohm_cm": 30, "current_weighted_mean_free_path_300K_nm": 6.8, "drude_lifetime_300K_fs": 12, "electronic_thermal_conductivity_by_wiedemann_franz_300K_W_per_m_K": 23, "plasma_energy_eV": 3.7, "plasma_energy_by_axis_eV": {"a": 3.3, "c": 4.4}, "root_mean_square_fermi_speed_1e6_m_per_s": 0.47, "states_of_both_spins_at_fermi_level_per_eV_per_atom": 0.38, "electron_phonon_coupling_lambda": 0.37, "transport_electron_phonon_coupling": 0.38, "phonon_energy_below_which_half_of_the_transport_coupling_lies_meV": 15, "phonon_energy_below_which_half_of_the_resistivity_at_77K_lies_meV": 12}, "ground_state": {"method": "r²SCAN", "program": "dft", "energy_above_hull_meV_per_atom": 19, "magnetic_order": "none"}, "notes_on_the_results": {"notes": ["The density of states is averaged over much less than 0.1 eV, and a mean over that range differs from it.", "In μΩ cm, the resistivity is 1207 times the transport coupling, λ_tr, over the square of the plasma energy in eV, times 0.95 for how fully 300 K excites the phonons, and times 0.99 for the rest: the current favours the states that scatter least, and the bands change within kT of the Fermi level. The rise with temperature and the value at 77 K are by Ziman's formula, which at 77 K lay 10 to 80% above the full Boltzmann equation in our tests.", "The wire is a square one along c, the best of three directions at right angles, whose walls scatter every electron diffusely. Wires in other directions may differ: in our two tests on cubic metals, they gave up to 7% more in NiAl, and about twice as much in ReO₃.", "The mean free path isn't scaled to the converged plasma energy, and its convergence with the mesh for the Fermi surface wasn't checked. With an eighth of the points on the mesh for the Fermi surface, the resistivity comes out within 1%, and the wire's differs by under 1%. The full mesh's density of states is within 3% of the converged one. The phonons' own mesh wasn't refined. At q = (0, 0, 0.5) and q = (0.5, 0, 0.5) in the reciprocal axes of the cell that is given, where a distortion would double the primitive cell, the phonons are merely interpolated, so an instability there could be missed."]}, "run_times": {"this_property": ["r²SCAN single point, 2 runs (11 atoms): 11 s (96 k-points) and 31 s (588 k-points) on 4 vCPUs (Intel Xeon).", "r²SCAN relaxation (11 atoms, 243 k-points, 2 steps): 25 s on 4 vCPUs (Intel Xeon).", "r²SCAN DFPT electron–phonon coupling with its ground state, Boltzmann resistivity and Eliashberg equations (11 atoms, 324 k-points, 12-point q-mesh, 6,144-point fine k- and q-mesh): 10 min on 60 vCPUs (Intel Xeon).", "Together these used 10 vCPU-hours."]}}